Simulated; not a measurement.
{"formula": "BaZn2Ti2O7", "space_group": "Imm2", "property": "band gap under pressure", "method": {"name": "r²SCAN, from cells of slightly less and more volume with the shape and atoms relaxed, at 0 K", "program": "dft", "known_error": "In our tests of r²SCAN on nine mostly stiff crystals without moments, the gap's dE/d ln V was on average 1.0 eV from the measured one and its dE/dP 7 meV per GPa, though a soft crystal's error per GPa can be many times that."}, "notes": ["The remaining notes are on the crystal's structure and ground state.", "The gap in r²SCAN is typically 20 to 30% too narrow, by our tests."], "caution": "Some of these results are doubtful; see the notes after them.", "values": {"gap_slope_with_pressure_meV_per_GPa": 10.9, "gap_slope_with_log_volume_eV": -0.94, "least_direct_gap_slope_with_log_volume_eV": null, "hydrostatic_bulk_modulus_GPa": 85.9}, "structure": {"cell": {"a": 3.765, "b": 16.279, "c": 4.946}, "sites": [["Ba", "2a", 0, 0, 0], ["Zn", "4d", 0, 0.2658, 0.4761], ["Ti", "4d", 0, 0.3856, 0.9916], ["O", "2b", 0, 0.5, 0.8976], ["O", "4d", 0, 0.1189, 0.4083], ["O", "4d", 0, 0.2683, 0.8793], ["O", "4d", 0, 0.3842, 0.352]], "relaxed_in": "r²SCAN", "starting_structure": "a calculated one from the Alexandria database"}, "ground_state": {"method": "r²SCAN", "program": "dft", "energy_above_hull_meV_per_atom": 59, "band_gap_eV": 2.82, "magnetic_order": "none"}, "notes_on_the_results": {"notes": ["With 2% less and more volume (steps of 0.02 in ln V), and the shape and atoms relaxed, the pressure changes by +1.67 and −1.77 GPa, which is a bulk modulus of 85.9 GPa. Each 1% of volume changes a by 0.27%, b by −0.36% and c by 1.09%.", "The r²SCAN gap changes by +22 meV when squeezed and by −16 meV when stretched, so dE/d ln V is −0.94 eV and dE/dP is 10.9 meV per GPa.", "The least direct gap changes by +23 meV when squeezed and by −14 meV when stretched. Those make no single slope. The squeezed side alone gives a dE/d ln V of −1.15 eV and the stretched side −0.71, and neither counts as a result.", "A slope of under 1 eV in the volume is within the method's error, so even its sign is unsure."]}, "run_times": {"this_property": ["r²SCAN relaxation in a fixed cell, 8 runs (12 atoms, 288 k-points): from 13 s (2 steps) to 20 s (5 steps) on 16 vCPUs (AMD EPYC), summing to 2.1 min.", "r²SCAN single point with band energies, 3 runs (12 atoms, 64 k-points): from 18 s (bands at 39 k-points) to 19 s (bands at 40 k-points) on 4 vCPUs (AMD EPYC), summing to 55 s.", "Together these used 38 vCPU-minutes."]}}